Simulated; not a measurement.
{"formula": "Co2ZnIn5", "space_group": "P4_2/m", "property": "Bader charges", "method": {"name": "r²SCAN, with Bader's analysis of the density", "program": "our DFT code", "known_error": "In our tests on over 100 crystals, our DFT code's and VASP's mean charges of an element differed by 0.01 e in the median, and by about 0.3 e at most, in perchlorates, where our DFT code's match a calculation with all the electrons."}, "notes": ["Sites are numbered by element in the order of the structure's list, and are given only where an element's atoms differ by 0.05 e or more.", "A Bader charge is not an oxidation state: in a salt it's usually smaller, and in an alloy it also counts how the atoms share the space.", "Our own script averages the atoms' charges, and gives any maximum of the density on a bond between two like atoms of a non-metal or metalloid to those atoms.", "Electrons between the atoms, as in an electride, count as an atom's unless the density has a maximum there.", "The remaining notes are on the crystal's structure and ground state.", "r²SCAN can give a metal moments that are too large, or that the real one lacks, and can choose the wrong order."], "values": {"mean_charges_e": {"Co": -0.5, "Zn": 0.02, "In": 0.2}, "charges_of_unlike_sites_e": {"In1": 0.14, "In2": 0.21}, "mean_basin_volumes_Å3": {"Co": 14.5, "Zn": 16.6, "In": 22.2}}, "structure": {"cell": {"a": 6.693, "c": 7}, "sites": [["Co", "4j", 0.1509, 0.3481, 0], ["Zn", "2a", 0, 0, 0], ["In", "2b", 0.5, 0.5, 0], ["In", "8k", 0.1459, 0.6728, 0.2396]], "relaxed_in": "r²SCAN", "starting_structure": "a calculated one from the Open Quantum Materials Database"}, "ground_state": {"method": "r²SCAN", "program": "our DFT code", "energy_above_hull_meV_per_atom": 0, "magnetic_order": "ferromagnetic"}, "run_times": {"this_property": ["Our DFT code, r²SCAN single point with Bader charges (16 atoms, 512 k-points, spin-polarised): 1.7 min on 16 vCPUs (AMD EPYC)."]}}